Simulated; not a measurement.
{"formula": "HfPd5", "space_group": "C2/m", "property": "orbital make-up of the electronic states", "method": {"name": "r²SCAN, with Löwdin's projections of the states", "program": "our DFT code", "known_error": "In our tests on 61 crystals, our DFT code and VASP agreed within 0.05 eV on a centre and 1 point on a share nine times in ten, but another choice of orbitals often changes a share by 10 to 60% of itself, and typically moves a centre by 0.1 eV, or by 0.3 for an early metal's d and 0.7 for a metal's p."}, "notes": ["Our DFT code projects the states on free atoms' orbitals, made orthogonal by Löwdin's method, and our own script averages over energy, so counts and shares are approximate.", "A shell's centre is the mean energy of the middle 80% of its filled states, over all its element's atoms, and its marks are the means around their 10% and 90% points. Its count includes its share of the bonds, so a formally empty shell has one too.", "Energies are from the Fermi level, and states are counted down to −12 eV, or −17 for Hf 5d. A shell may have gaps between its marks, so its centre is a mean and needn't be a level. Weight in a distant band can pull a mark far out, and the centre too.", "Densities of states are of both spins, and are converged to about 5%, except beside narrow peaks and in dips. Those at the Fermi level are averaged over about 0.1 eV, so beside a steep edge they take in its tail.", "The rest of the states lies in shells that aren't named, such as most elements' outer s, or in no orbital, as between the atoms. Most metals' empty p shells aren't projected on, so their neighbours' counts and shares take in part of that weight.", "These states are calculated without spin–orbit coupling, which would split Hf 5d."], "structure": {"cell": {"a": 8.86, "b": 3.954, "c": 5.604, "beta": 107.98}, "sites": [["Hf", "2a", 0, 0, 0], ["Pd", "2c", 0, 0, 0.5], ["Pd", "4i", 0.3349, 0, 0.1709], ["Pd", "4i", 0.3346, 0, 0.6724]], "relaxed_in": "r²SCAN", "starting_structure": "a calculated one from the Alexandria database"}, "values": {"filled_shells": {"Hf 5d": {"electrons_per_atom": 2.6, "centre_eV": -3.25, "lower_mark_eV": -5.1, "upper_mark_eV": -0.9}, "Pd 4d": {"electrons_per_atom": 9.3, "centre_eV": -2.9, "lower_mark_eV": -4.8, "upper_mark_eV": -1.0}}, "states_at_the_fermi_level_per_eV_per_atom": 0.35, "mean_states_per_eV_per_atom_in_ranges_from_the_fermi_level": {"−1.5 to 0 eV": 1.15, "−0.3 to 0 eV": 0.42, "0 to 0.3 eV": 0.41, "0 to 1.5 eV": 0.37}, "shares_at_the_fermi_level_percent": {"Pd 4d": 55, "Hf 5d": 16, "the rest": 30}, "states_at_the_fermi_level_per_eV_per_atom_of_its_element": {"Hf 5d": 0.33, "Pd 4d": 0.23}}, "ground_state": {"method": "r²SCAN", "program": "our DFT code", "energy_above_hull_meV_per_atom": 21, "magnetic_order": "none"}, "notes_on_the_results": {"notes": ["Within 1.5 eV of the Fermi level the density of states, per eV and atom and averaged over about 0.1 eV, is highest (1.78) at −1.25 eV. Within 1.5 eV of the Fermi level it is lowest (0.31) at the upper end of that range.", "The remaining notes are on the crystal's structure and ground state.", "The crystal lies 21 meV per atom above another structure of this formula, one from the Materials Project in space group Cmmm."]}, "run_times": {"this_property": ["Our DFT code, r²SCAN single point with density of states (6 atoms, 700 k-points, 4,212-point k-mesh for the density of states): 31 s on 16 vCPUs (AMD EPYC)."]}}